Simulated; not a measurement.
{"subject": "Diffusion of Br along the coincidence interface of Cu(111) with N-terminated WC-type TaN(0001)", "series": ["Solutes and the host's own atoms diffusing along the coincidence interface of Cu(111) with N-terminated WC-type TaN(0001), in which the moving element changes", "Diffusion of Br along interfaces of Cu (fcc), in which the liner or cap changes"], "method": "Plane-wave PAW r²SCAN, at a cutoff of 510 eV, with no spin–orbit coupling, zero-point energy, tunnelling or entropy. The periodic cell has 147 sites and one defect, 8.8 Å from its images. Its size is fixed, as are the atoms at its second interface, 14.0 Å away through the Cu and 9.9 Å on the other side. The perfect crystal's cell has 108 sites, and meshes that are about as dense. A learned potential proposed the defect's forms and the hops between them, some of several atoms at once, from 4.5 Å into the Cu, where heights are negative, to 1.0 Å beyond the interface. The guest wasn't tried on the sites of the TaN or inside that, where it may lie lower. An optimiser of ours then relaxed on r²SCAN's forces the forms that might be lowest, and the forms and saddles of the lowest routes, aiming at 0.03 eV/Å, on 6 k-points and with a Gaussian smearing of 0.25 eV. Those runs had no spin. It passed by those of the host's hops that the potential, corrected by the case's DFT results, put about 0.3 eV or more under their route's top. Hops in which atoms pass from site to site in a ring round the cell were left out. Each relaxed hop was traced from end to end, in steps that move no atom by more than about 1 Å, so a short one may have no points but its ends and its top. No frequencies were calculated. Each energy is a single point on 35 k-points, with a search for lower electronic states, extrapolated from a smearing of 0.15 eV. There the program solves a few k-points and interpolates to the rest, and the search's trials take a coarser mesh. The other methods are such single points on r²SCAN's deciding structures, on 35 k-points, scaled to their own volume of Cu: PBEsol (480 eV, lengths × 0.9964) and RPBE (480 eV, lengths × 1.0269). Lengths, charges and moments are r²SCAN's. A route is a chain of hops that carries Br on without end, at least partly along the named direction, and its migration barrier is its highest point over that defect's lowest form. A guest and its vacancy or extra atom travel together, within about half the cell's width, so routes on which they part are left out. Each activation energy counts from the lowest state in its own cell, so where the interface binds the mover it can have a higher one than the crystal and still carry more. An activation energy adds the cost of forming that defect from the lowest state of Br in the same cell, with the host's atoms taken from or given to the perfect crystal.", "known_errors": "In random cases without a gap, a second search, twice as hard and on another potential, changed the easiest direction's value by 0.03 eV on average (2% of the mean value), and by over 0.1 eV in 4 of 32, and the other direction's by 0.02 eV on average (1% of the mean value), and by over 0.1 eV in 3 of 32. In tests, mostly of metals' grain boundaries, a new search in a cell of about twice the area changed the easiest direction's value by 0.15 eV on average (8% of the mean value), and by over 0.1 eV in 7 of 12, and the other direction's by 0.13 eV on average (6% of the mean value), and by over 0.1 eV in 3 of 11. One ordered boundary or interface at 0 K isn't a real one, which is more disordered and has many routes.", "lab_check": "This sort missed its lab check, of activation energies along wires' interfaces. Differences between liners or caps were off by 0.39 eV, or 128% of their measured size. Real liners and caps are often amorphous, and ours are crystals.", "clean_interface": {"method": "r²SCAN", "surface_cells_of_wire_and_partner": [4, 3], "angle_between_their_shortest_lattice_vectors_deg": 30.0, "wire_strain_percent": 0, "partner_principal_strains_percent": [-0.6, -0.6], "wire_thickness_A": 14.0, "partner_thickness_A": 9.9, "wire_atoms_in_a_full_layer": 12, "wire_atoms_added_at_the_interface": 0, "wires_outer_layers": [{"atoms": 12, "spacing_from_the_partners_first_layer_A": 1.65}], "pairs_across_the_interface": {"Cu-N": {"shortest_A": 1.88, "within_2.44_A": {"pairs_per_nm2": 31.6, "mean_A": 2.1}}, "Cu-Ta": {"shortest_A": 2.92, "within_3.62_A": {"pairs_per_nm2": 40.6, "mean_A": 3.34}}}, "work_of_parting_one_layer_within_the_wire_J_m2": 3.32, "found_by": "learned potentials' searches over translations and the number of the wire's atoms, with the lowest forms relaxed in r²SCAN. The orientation and termination were chosen, and the interface was kept sharp."}, "in_the_perfect_crystal": [{"defect": "Br on a site", "searched": {"PET-MAD": {"starts": 5, "forms": 1}, "r²SCAN": {"forms": 1}}, "forms": [{"form": "A", "Br": {"neighbours_A": {"Cu": [2.64, 2.64, 2.64, 2.64, 2.64, 2.64, 2.64, 2.64, 2.64, 2.64, 2.64, 2.64]}, "next_atom_beyond_those_A": 3.6, "Voronoi_volume_A3": 13.0, "from_the_nearest_Cu_site_A": 0.0, "Bader_charge_e": -0.46}, "over_the_lowest_form_eV": {"r²SCAN": 0.0}}], "lowest_form_over_the_lowest_state_of_Br_here_eV": {"r²SCAN": 0.0, "PBEsol": 0.0, "RPBE": 0.0}}, {"defect": "Br in place of Cu, with one Cu vacancy", "searched": {"PET-MAD": {"starts": 20, "forms": 5, "paths": 9}, "r²SCAN": {"forms": 2, "paths": 2, "further_tops_looked_at": 1}}, "forms": [{"form": "A", "Br": {"neighbours_A": {"Cu": [2.43, 2.43, 2.43, 2.44, 2.69, 2.7]}, "next_atom_beyond_those_A": 3.02, "Voronoi_volume_A3": 15.3, "from_the_nearest_Cu_site_A": 0.75, "Bader_charge_e": -0.44}, "emptiest_Cu_site_before_it_was_emptied": {"neighbours_A": {"Cu": [2.53, 2.53, 2.53, 2.53, 2.53, 2.53, 2.53, 2.53, 2.53, 2.53, 2.53, 2.53]}, "next_atom_beyond_those_A": 3.58, "Voronoi_volume_A3": 11.4}, "nearest_atom_to_that_site_now_A": 1.78, "Br_to_that_A": 1.78, "over_the_lowest_form_eV": {"r²SCAN": 0.0}}, {"form": "B", "Br": {"neighbours_A": {"Cu": [2.63, 2.63, 2.63, 2.63, 2.63, 2.63, 2.63, 2.64, 2.64, 2.64, 2.66, 2.66]}, "next_atom_beyond_those_A": 3.58, "Voronoi_volume_A3": 13.0, "from_the_nearest_Cu_site_A": 0.01, "Bader_charge_e": -0.46}, "emptiest_Cu_site_before_it_was_emptied": {"neighbours_A": {"Cu": [2.53, 2.53, 2.53, 2.53, 2.53, 2.53, 2.53, 2.53, 2.53, 2.53, 2.53, 2.53]}, "next_atom_beyond_those_A": 3.58, "Voronoi_volume_A3": 11.4}, "nearest_atom_to_that_site_now_A": 2.41, "Br_to_that_A": 4.37, "over_the_lowest_form_eV": {"r²SCAN": 0.77}}], "lowest_form_over_the_lowest_state_of_Br_here_eV": {"r²SCAN": 0.37, "PBEsol": 0.56, "RPBE": 0.32}, "main_hops": [{"hop": 1, "between_forms": ["A", "A"], "atoms_that_move_A": [["Br", 1.03]], "Br_at_the_top": {"neighbours_A": {"Cu": [2.4, 2.4, 2.4, 2.41]}, "next_atom_beyond_those_A": 2.84, "Voronoi_volume_A3": 15.7, "Bader_charge_e": -0.44}, "top_over_its_two_ends_eV": {"r²SCAN": [0.02, 0.02]}, "top_over_the_lowest_form_eV": {"r²SCAN": 0.02}}, {"hop": 2, "between_forms": ["A", "B"], "atoms_that_move_A": [["Cu", 2.42]], "Cu_at_the_top": {"neighbours_A": {"Cu": [2.32, 2.34, 2.36, 2.38]}, "next_atom_beyond_those_A": 2.63, "Voronoi_volume_A3": 14.4, "Bader_charge_e": 0.08}, "top_over_its_two_ends_eV": {"r²SCAN": [1.07, 0.3]}, "top_over_the_lowest_form_eV": {"r²SCAN": 1.07}}], "lowest_route_in_any_direction": {"hops_in_a_repeat": 7, "repeat_A": 2.53, "highest_hop": 2, "migration_barrier_eV": {"r²SCAN": 1.07, "PBEsol": 1.03, "RPBE": 0.93}}}, {"defect": "Br as an interstitial, or on a site beside an interstitial Cu atom", "not_calculated": "The learned potential put this defect's forms, and any routes that it found, over 1 eV above another's."}], "at_the_interface": [{"defect": "Br on a site", "searched": {"PET-MAD": {"starts": 20, "forms": 4}, "r²SCAN": {"forms": 4}}, "forms": [{"form": "A", "Br": {"height_A": -1.34, "neighbours_A": {"Cu": [2.35, 2.37, 2.41, 2.53, 2.6, 2.61, 2.65, 2.73, 2.74], "N": [2.69, 2.71]}, "next_atom_beyond_those_A": 3.28, "Voronoi_volume_A3": 12.5, "from_the_nearest_Cu_site_A": 0.6, "Bader_charge_e": -0.38}, "over_the_lowest_form_eV": {"r²SCAN": 0.0}}, {"form": "B", "Br": {"height_A": -1.26, "neighbours_A": {"N": [2.3], "Cu": [2.4, 2.4, 2.4, 2.61, 2.61, 2.61, 2.7, 2.7, 2.7]}, "next_atom_beyond_those_A": 3.37, "Voronoi_volume_A3": 12.2, "from_the_nearest_Cu_site_A": 0.28, "Bader_charge_e": -0.36}, "over_the_lowest_form_eV": {"r²SCAN": 0.0}}], "lowest_form_over_the_lowest_state_of_Br_here_eV": {"r²SCAN": 0.35, "PBEsol": 0.21, "RPBE": 0.26}}, {"defect": "Br in place of Cu, with one Cu vacancy", "searched": {"PET-MAD": {"starts": 96, "forms": 54, "paths": 113}, "r²SCAN": {"forms": 14, "paths": 12, "further_tops_looked_at": 4}}, "forms": [{"form": "A", "Br": {"height_A": -2.31, "neighbours_A": {"Cu": [2.38, 2.41, 2.42, 2.44, 2.66, 2.72, 2.97]}, "next_atom_beyond_those_A": 3.0, "Voronoi_volume_A3": 14.9, "from_the_nearest_Cu_site_A": 0.72, "Bader_charge_e": -0.43}, "emptiest_Cu_site_before_it_was_emptied": {"height_A": -0.77, "neighbours_A": {"N": [2.13, 2.14]}, "next_atom_beyond_those_A": 2.48, "Voronoi_volume_A3": 10.9}, "nearest_atom_to_that_site_now_A": 1.88, "Br_to_that_A": 1.88, "over_the_lowest_form_eV": {"r²SCAN": 0.0}}, {"form": "B", "Br": {"height_A": -2.28, "neighbours_A": {"Cu": [2.41, 2.44, 2.45, 2.47, 2.7, 2.7, 2.94, 2.96]}, "next_atom_beyond_those_A": 3.04, "Voronoi_volume_A3": 15.0, "from_the_nearest_Cu_site_A": 0.69, "Bader_charge_e": -0.42}, "emptiest_Cu_site_before_it_was_emptied": {"height_A": -0.77, "neighbours_A": {"N": [2.13, 2.14]}, "next_atom_beyond_those_A": 2.48, "Voronoi_volume_A3": 10.9}, "nearest_atom_to_that_site_now_A": 1.84, "Br_to_that_A": 1.84, "over_the_lowest_form_eV": {"r²SCAN": 0.04}}, {"form": "C", "Br": {"height_A": -2.33, "neighbours_A": {"Cu": [2.38, 2.42, 2.46, 2.47, 2.6, 2.76, 2.88, 2.97]}, "next_atom_beyond_those_A": 3.02, "Voronoi_volume_A3": 14.9, "from_the_nearest_Cu_site_A": 0.7, "Bader_charge_e": -0.43}, "emptiest_Cu_site_before_it_was_emptied": {"height_A": -0.77, "neighbours_A": {"N": [2.13, 2.14]}, "next_atom_beyond_those_A": 2.48, "Voronoi_volume_A3": 10.9}, "nearest_atom_to_that_site_now_A": 1.86, "Br_to_that_A": 1.86, "over_the_lowest_form_eV": {"r²SCAN": 0.08}}, {"form": "D", "Br": {"height_A": -1.32, "neighbours_A": {"Cu": [2.28, 2.4, 2.43, 2.45, 2.6, 2.84, 2.9], "N": [2.5]}, "next_atom_beyond_those_A": 2.97, "Voronoi_volume_A3": 14.1, "from_the_nearest_Cu_site_A": 0.81, "Bader_charge_e": -0.35}, "emptiest_Cu_site_before_it_was_emptied": {"height_A": -0.77, "neighbours_A": {"N": [2.13, 2.14]}, "next_atom_beyond_those_A": 2.48, "Voronoi_volume_A3": 10.9}, "nearest_atom_to_that_site_now_A": 2.01, "Br_to_that_A": 2.01, "over_the_lowest_form_eV": {"r²SCAN": 0.22}}, {"form": "E", "Br": {"height_A": -1.32, "neighbours_A": {"Cu": [2.3, 2.38, 2.42, 2.47, 2.56, 2.82], "N": [2.54, 2.91]}, "next_atom_beyond_those_A": 2.94, "Voronoi_volume_A3": 14.1, "from_the_nearest_Cu_site_A": 0.72, "Bader_charge_e": -0.35}, "emptiest_Cu_site_before_it_was_emptied": {"height_A": -0.77, "neighbours_A": {"N": [2.13, 2.14]}, "next_atom_beyond_those_A": 2.48, "Voronoi_volume_A3": 10.9}, "nearest_atom_to_that_site_now_A": 2.15, "Br_to_that_A": 2.15, "over_the_lowest_form_eV": {"r²SCAN": 0.24}}, {"form": "F", "Br": {"height_A": -1.27, "neighbours_A": {"Cu": [2.31, 2.4, 2.46, 2.47, 2.51], "N": [2.34]}, "next_atom_beyond_those_A": 2.94, "Voronoi_volume_A3": 13.7, "from_the_nearest_Cu_site_A": 0.44, "Bader_charge_e": -0.33}, "emptiest_Cu_site_before_it_was_emptied": {"height_A": -0.77, "neighbours_A": {"N": [2.13, 2.14]}, "next_atom_beyond_those_A": 2.48, "Voronoi_volume_A3": 10.9}, "nearest_atom_to_that_site_now_A": 2.18, "Br_to_that_A": 2.31, "over_the_lowest_form_eV": {"r²SCAN": 0.24}}, {"form": "G", "Br": {"height_A": -1.33, "neighbours_A": {"Cu": [2.36, 2.37, 2.4, 2.55, 2.64, 2.66, 2.67, 2.71, 2.76], "N": [2.69, 2.7]}, "next_atom_beyond_those_A": 3.29, "Voronoi_volume_A3": 12.7, "from_the_nearest_Cu_site_A": 0.57, "Bader_charge_e": -0.37, "moment_muB": 0.01}, "emptiest_Cu_site_before_it_was_emptied": {"height_A": -0.77, "neighbours_A": {"N": [2.13, 2.14]}, "next_atom_beyond_those_A": 2.48, "Voronoi_volume_A3": 10.9}, "nearest_atom_to_that_site_now_A": 2.17, "Br_to_that_A": 4.41, "over_the_lowest_form_eV": {"r²SCAN": 0.75}}], "lowest_form_over_the_lowest_state_of_Br_here_eV": {"r²SCAN": 0.0, "PBEsol": 0.0, "RPBE": 0.0}, "main_hops": [{"hop": 1, "between_forms": ["D", "F"], "atoms_that_move_A": [["Cu", 2.59], ["Br", 2.03]], "Br_at_the_top": {"height_A": -1.34, "neighbours_A": {"Cu": [2.3, 2.35, 2.39, 2.46, 2.67, 2.72, 2.81, 2.81], "N": [2.72, 2.73]}, "next_atom_beyond_those_A": 3.09, "Voronoi_volume_A3": 13.1, "Bader_charge_e": -0.38}, "top_over_its_two_ends_eV": {"r²SCAN": [0.73, 0.71]}, "top_over_the_lowest_form_eV": {"r²SCAN": 0.95}}, {"hop": 2, "between_forms": ["one that isn't listed", "D"], "atoms_that_move_A": [["Cu", 2.4]], "Cu_at_the_top": {"height_A": -0.88, "neighbours_A": {"N": [1.91]}, "next_atom_beyond_those_A": 2.33, "Voronoi_volume_A3": 13.5, "Bader_charge_e": 0.38}, "top_over_the_lowest_form_eV": {"r²SCAN": 1.0}}, {"hop": 3, "between_forms": ["G", "E"], "atoms_that_move_A": [["Cu", 2.47]], "Cu_at_the_top": {"height_A": -0.9, "neighbours_A": {"N": [1.91]}, "next_atom_beyond_those_A": 2.33, "Voronoi_volume_A3": 13.6, "Bader_charge_e": 0.37}, "top_over_its_two_ends_eV": {"r²SCAN": [0.25, 0.77]}, "top_over_the_lowest_form_eV": {"r²SCAN": 1.01}}], "lowest_route_along_[-101]": {"hops_in_a_repeat": 16, "repeat_A": {"[-101]": 2.53, "[1-21]": 4.38}, "highest_hop": 3, "migration_barrier_eV": {"r²SCAN": 1.01, "PBEsol": 1.03, "RPBE": 0.65}}, "lowest_route_along_[1-21]": {"hops_in_a_repeat": 16, "repeat_A": {"[-101]": 2.53, "[1-21]": 4.38}, "highest_hop": 3, "migration_barrier_eV": {"r²SCAN": 1.01, "PBEsol": 1.03, "RPBE": 0.65}}}, {"defect": "Br as an interstitial, or on a site beside an interstitial Cu atom", "not_calculated": "The learned potential put this defect's forms, and any routes that it found, over 1 eV above another's."}], "result": {"in the perfect crystal": {"carried_in_r²SCAN_by": "Br in place of Cu, with one Cu vacancy", "activation_energy_eV": {"r²SCAN": 1.44, "PBEsol": 1.59, "RPBE": 1.25}}, "along [-101]": {"carried_in_r²SCAN_by": "Br in place of Cu, with one Cu vacancy", "activation_energy_eV": {"r²SCAN": 1.01, "PBEsol": 1.03, "RPBE": 0.65}}, "along [1-21]": {"carried_in_r²SCAN_by": "Br in place of Cu, with one Cu vacancy", "activation_energy_eV": {"r²SCAN": 1.01, "PBEsol": 1.03, "RPBE": 0.65}}, "segregation_energy_eV_negative_if_bound": {"r²SCAN": -0.25, "PBEsol": -0.07, "RPBE": -0.41}, "easiest_top_over_the_lowest_state_in_the_perfect_crystal_eV": {"r²SCAN": 0.76, "PBEsol": 0.95, "RPBE": 0.23}, "easiest_direction_less_the_perfect_crystal_eV": {"r²SCAN": -0.44, "PBEsol": -0.57, "RPBE": -0.6}, "agreement": "The methods agree on the sign. In r²SCAN, PBEsol and RPBE the activation energy is lower along the interface. They span 0.16 eV, or 27% of the largest.", "with_the_segregation_energy_counted": {"about": "That difference plus the segregation energy is the change in the activation energy of the flux of Br, while it's dilute and in equilibrium with the perfect crystal. A strongly bound one soon fills its sites, and then gains less.", "easiest_direction_less_the_perfect_crystal_eV": {"r²SCAN": -0.68, "PBEsol": -0.64, "RPBE": -1.02}, "agreement": "The methods agree on the sign. In r²SCAN, PBEsol and RPBE that flux has a lower activation energy along the interface. They span 0.38 eV, or 37% of the largest."}, "log10_rates": {"about": "The common logarithm of (kT/h) exp(−E/kT), per second, with that activation energy as E. The prefactor is assumed, and entropies and correlation are left out, so it may be off by a few powers of ten.", "at_100_C": {"easiest direction": {"r²SCAN": -0.8, "PBEsol": -1.0, "RPBE": 4.1, "spread": 5.1}, "perfect crystal": {"r²SCAN": -6.6, "PBEsol": -8.6, "RPBE": -4.0, "spread": 4.6}}, "at_400_C": {"easiest direction": {"r²SCAN": 5.6, "PBEsol": 5.4, "RPBE": 8.3, "spread": 2.9}, "perfect crystal": {"r²SCAN": 2.4, "PBEsol": 1.2, "RPBE": 3.8, "spread": 2.6}}}}, "structures": {"of": "Br in place of Cu, with one Cu vacancy, at the interface, relaxed in r²SCAN", "cell_A": [[7.5849, 4.3791, 0.0], [-7.5849, 4.3791, 0.0], [0.0, 0.0, 23.9352]], "interface_at_z_A": 11.97, "symbols": "Ta Ta Ta N N N Ta Ta Ta N N N Ta Ta Ta N N N Cu Cu Cu Cu Cu Cu Cu Cu Cu Cu Cu Cu N N N Ta Ta Ta N N N Ta Ta Ta N N N N N N Ta Ta Ta N N N Ta Ta Ta N N N N N N Ta Ta Ta N N N Ta Ta Ta N N N Cu Cu Cu Cu Cu Cu Cu Cu Cu Cu Cu Cu Cu Cu Cu Cu Cu Cu Cu Cu Cu Cu Cu Cu Cu Cu Cu Cu Cu Cu Cu Cu Cu Cu Cu Cu Cu Cu Cu Cu Cu Cu Cu Cu Cu Cu Cu Cu Cu Cu Cu Cu Cu Cu Cu Cu Cu Cu Cu Cu Cu Cu Cu Cu Cu Cu Cu Cu Cu Cu Br", "lowest_form_A": [[-1.68, 2.92, 19.83], [3.37, 0.01, 19.83], [0.84, 1.46, 19.83], [1.68, 2.92, 20.98], [1.68, 0.0, 21.09], [-0.84, 1.46, 21.1], [-4.21, 7.3, 19.83], [0.84, 4.39, 19.83], [-1.69, 5.84, 19.83], [-0.84, 7.3, 20.98], [-0.84, 4.38, 21.09], [-3.37, 5.84, 21.1], [0.85, 7.3, 19.83], [5.9, 4.39, 19.83], [3.37, 5.84, 19.83], [4.21, 7.3, 20.98], [4.21, 4.38, 21.09], [1.68, 5.84, 21.1], [1.68, 2.92, 22.86], [2.97, 0.68, 22.65], [0.45, 0.78, 22.65], [-0.9, 2.92, 22.65], [-0.84, 7.3, 22.86], [0.45, 5.06, 22.65], [-2.08, 5.16, 22.65], [-3.43, 7.3, 22.65], [4.21, 7.3, 22.86], [5.5, 5.06, 22.65], [2.98, 5.16, 22.65], [1.63, 7.3, 22.65], [1.69, 2.92, 12.88], [1.7, 0.0, 12.76], [-0.84, 1.43, 12.76], [-1.66, 2.93, 13.97], [3.37, 0.01, 14.02], [0.84, 1.46, 14.01], [1.68, 2.92, 15.52], [1.69, 0.01, 15.5], [-0.84, 1.47, 15.5], [3.37, 2.92, 16.93], [3.37, 0.0, 16.93], [0.84, 1.46, 16.92], [1.68, 2.92, 18.34], [1.68, 0.0, 18.34], [-0.84, 1.46, 18.34], [-0.83, 7.31, 12.88], [-0.85, 4.43, 12.78], [-3.36, 5.85, 12.79], [-4.21, 7.31, 14.03], [0.84, 4.38, 14.03], [-1.69, 5.85, 14.04], [-0.84, 7.3, 15.52], [-0.84, 4.38, 15.51], [-3.37, 5.85, 15.52], [0.84, 7.3, 16.93], [0.84, 4.38, 16.93], [-1.68, 5.84, 16.93], [-0.84, 7.3, 18.34], [-0.84, 4.38, 18.34], [-3.37, 5.84, 18.35], [4.22, 7.3, 12.86], [4.23, 4.38, 12.77], [1.7, 5.84, 12.78], [0.85, 7.31, 14.02], [5.9, 4.39, 14.03], [3.37, 5.84, 14.02], [4.21, 7.3, 15.5], [4.21, 4.38, 15.51], [1.69, 5.85, 15.51], [5.9, 7.3, 16.92], [5.9, 4.38, 16.93], [3.37, 5.84, 16.93], [4.22, 7.3, 18.34], [4.21, 4.38, 18.34], [1.69, 5.84, 18.35], [2.95, 2.16, 0.84], [4.22, 0.02, 0.83], [1.68, -0.0, 0.77], [0.39, 2.19, 0.83], [-0.85, 1.45, 2.89], [-2.11, 3.64, 2.87], [0.41, 3.65, 2.88], [1.67, 1.45, 2.87], [0.41, 0.71, 4.92], [-0.85, 2.91, 4.93], [1.68, 2.91, 4.94], [2.93, 0.73, 4.93], [1.67, -0.02, 6.99], [0.41, 2.15, 6.96], [2.94, 2.19, 7.02], [4.17, 0.0, 6.97], [1.73, 1.37, 9.06], [-0.9, 1.3, 9.07], [-2.26, 3.68, 8.96], [1.9, 2.87, 11.03], [3.03, 0.65, 11.22], [0.46, 0.78, 11.23], [0.42, 6.54, 0.84], [1.7, 4.39, 0.84], [-0.85, 4.37, 0.77], [-2.13, 6.57, 0.83], [-3.38, 5.83, 2.89], [-4.64, 8.02, 2.88], [-2.12, 8.02, 2.87], [-0.86, 5.82, 2.88], [-2.13, 5.1, 4.92], [-3.38, 7.28, 4.94], [-0.85, 7.28, 4.93], [0.42, 5.1, 4.94], [-0.87, 4.38, 6.94], [-2.13, 6.54, 7.01], [0.43, 6.54, 7.01], [1.69, 4.38, 7.0], [-2.12, 8.0, 9.08], [-0.87, 5.85, 9.05], [-3.38, 5.84, 9.16], [-4.57, 8.04, 9.04], [-0.8, 7.3, 11.0], [0.5, 5.14, 11.34], [-2.03, 5.14, 11.24], [-3.32, 7.3, 11.22], [5.48, 6.54, 0.83], [6.75, 4.39, 0.84], [4.21, 4.37, 0.77], [2.92, 6.57, 0.84], [1.68, 5.83, 2.9], [0.42, 8.02, 2.87], [2.94, 8.03, 2.87], [4.2, 5.82, 2.87], [2.95, 5.1, 4.93], [1.68, 7.29, 4.94], [4.2, 7.29, 4.93], [5.47, 5.09, 4.93], [4.21, 4.36, 6.98], [2.94, 6.54, 7.02], [5.47, 6.54, 6.98], [6.73, 4.34, 6.98], [2.92, 8.0, 9.09], [4.22, 5.8, 9.07], [1.7, 5.84, 9.13], [0.44, 8.01, 9.06], [4.31, 7.3, 10.99], [5.58, 5.11, 11.23], [3.05, 5.17, 11.19], [1.67, 7.31, 11.2], [0.04, 3.43, 9.65]], "top_of_the_easiest_route_A": [[-1.68, 2.92, 19.83], [3.37, 0.01, 19.83], [0.84, 1.46, 19.83], [1.68, 2.92, 20.98], [1.68, 0.0, 21.09], [-0.84, 1.46, 21.1], [-4.21, 7.3, 19.83], [0.84, 4.39, 19.83], [-1.69, 5.84, 19.83], [-0.84, 7.3, 20.98], [-0.84, 4.38, 21.09], [-3.37, 5.84, 21.1], [0.85, 7.3, 19.83], [5.9, 4.39, 19.83], [3.37, 5.84, 19.83], [4.21, 7.3, 20.98], [4.21, 4.38, 21.09], [1.68, 5.84, 21.1], [1.68, 2.92, 22.86], [2.97, 0.68, 22.65], [0.45, 0.78, 22.65], [-0.9, 2.92, 22.65], [-0.84, 7.3, 22.86], [0.45, 5.06, 22.65], [-2.08, 5.16, 22.65], [-3.43, 7.3, 22.65], [4.21, 7.3, 22.86], [5.5, 5.06, 22.65], [2.98, 5.16, 22.65], [1.63, 7.3, 22.65], [1.69, 2.94, 12.85], [1.6, 0.02, 12.92], [-0.85, 1.48, 12.79], [-1.69, 2.94, 14.02], [3.37, 0.03, 14.03], [0.85, 1.49, 14.05], [1.69, 2.93, 15.52], [1.69, 0.01, 15.55], [-0.84, 1.47, 15.52], [3.37, 2.93, 16.93], [3.37, 0.01, 16.93], [0.84, 1.47, 16.94], [1.69, 2.93, 18.34], [1.69, 0.0, 18.35], [-0.84, 1.47, 18.35], [-0.83, 7.31, 12.89], [-0.83, 4.39, 12.77], [-3.31, 5.88, 12.82], [-4.21, 7.31, 14.0], [0.85, 4.38, 14.02], [-1.68, 5.84, 14.04], [-0.85, 7.31, 15.53], [-0.84, 4.38, 15.51], [-3.37, 5.85, 15.52], [0.84, 7.3, 16.93], [0.85, 4.39, 16.93], [-1.68, 5.85, 16.93], [-0.84, 7.3, 18.34], [-0.84, 4.38, 18.34], [-3.37, 5.84, 18.35], [4.19, 7.34, 12.85], [4.25, 4.39, 12.78], [1.65, 5.85, 12.8], [0.86, 7.3, 14.03], [5.9, 4.39, 14.03], [3.37, 5.84, 13.98], [4.22, 7.31, 15.5], [4.21, 4.39, 15.51], [1.69, 5.84, 15.51], [5.9, 7.31, 16.93], [5.9, 4.39, 16.93], [3.37, 5.85, 16.92], [4.21, 7.3, 18.34], [4.21, 4.39, 18.34], [1.69, 5.84, 18.34], [2.95, 2.15, 0.82], [4.22, 0.0, 0.83], [1.68, -0.02, 0.76], [0.39, 2.18, 0.82], [-0.86, 1.44, 2.89], [-2.12, 3.62, 2.86], [0.4, 3.63, 2.85], [1.66, 1.42, 2.84], [0.4, 0.68, 4.9], [-0.88, 2.89, 4.92], [1.66, 2.86, 4.88], [2.94, 0.68, 4.89], [1.67, -0.07, 6.92], [0.35, 2.14, 6.93], [2.94, 2.13, 6.93], [4.2, -0.04, 6.95], [0.37, 3.59, 9.03], [1.56, 1.47, 8.86], [-0.9, 1.38, 9.16], [-2.09, 3.62, 9.02], [1.67, 2.93, 10.97], [0.37, 0.7, 11.3], [-0.86, 2.87, 11.19], [0.42, 6.53, 0.82], [1.69, 4.38, 0.83], [-0.85, 4.37, 0.76], [-2.13, 6.56, 0.83], [-3.38, 5.81, 2.87], [-4.64, 7.99, 2.85], [-2.12, 8.01, 2.87], [-0.86, 5.81, 2.86], [-2.12, 5.08, 4.91], [-3.38, 7.26, 4.91], [-0.86, 7.27, 4.92], [0.41, 5.06, 4.91], [-0.86, 4.35, 6.96], [-2.11, 6.53, 6.98], [0.4, 6.52, 6.95], [1.66, 4.28, 6.93], [-2.13, 7.98, 9.11], [-0.85, 5.78, 9.06], [-3.32, 5.84, 9.01], [-4.65, 7.98, 9.01], [-0.73, 7.28, 11.0], [0.38, 4.97, 11.16], [-2.06, 5.22, 11.24], [-3.42, 7.36, 11.23], [5.48, 6.53, 0.83], [6.75, 4.38, 0.83], [4.21, 4.36, 0.76], [2.92, 6.56, 0.82], [1.67, 5.8, 2.87], [0.42, 8.0, 2.85], [2.94, 8.0, 2.85], [4.2, 5.8, 2.86], [2.94, 5.04, 4.9], [1.67, 7.25, 4.89], [4.2, 7.25, 4.91], [5.46, 5.07, 4.95], [4.21, 4.31, 6.99], [2.93, 6.45, 6.91], [5.44, 6.52, 7.02], [6.72, 4.34, 7.01], [2.94, 7.77, 8.87], [4.18, 5.72, 9.12], [1.61, 5.69, 8.94], [0.41, 7.96, 9.01], [4.37, 7.26, 10.98], [5.45, 5.02, 11.23], [2.19, 6.44, 11.07], [2.76, 0.52, 10.67]]}, "run_times": ["search for forms and paths on the learned potential PET-MAD, 14 runs (107 to 147 atoms): 2 to 3,303 s each on 8 vCPUs (AMD EPYC, Intel Xeon).", "search for forms and paths on the learned potential PET-MAD, 2 runs (146 to 148 atoms): 1,025 to 6,046 s each on 16 vCPUs (AMD EPYC, Intel Xeon).", "force constants on the learned potential PET-MAD, from which DFT's optimiser starts, 10 runs (146 to 147 atoms): 65 to 312 s each on 8 vCPUs (AMD EPYC, Intel Xeon).", "r²SCAN relaxations of forms, paths and saddles in the DFT code, 12 runs (146 to 147 atoms): 36 to 140 s each on one H100.", "r²SCAN single point, with a search for lower electronic states, in the DFT code, 18 runs (107 to 147 atoms): 42 to 222 s each on one H100.", "PBEsol stresses of the perfect crystal, for its lattice, in the DFT code (1 atoms): 4 s on 16 vCPUs (AMD EPYC).", "PBEsol single point, with a search for lower electronic states, in the DFT code, 10 runs (107 to 147 atoms): 23 to 36 s each on one H100.", "RPBE stresses of the perfect crystal, for its lattice, in the DFT code (1 atoms): 5 s on 16 vCPUs (AMD EPYC).", "RPBE single point, with a search for lower electronic states, in the DFT code, 10 runs (107 to 147 atoms): 24 to 64 s each on one H100.", "r²SCAN single point, with a search for lower electronic states, in the DFT code (147 atoms): 881 s on 16 vCPUs (AMD EPYC).", "PBEsol single point, with a search for lower electronic states, in the DFT code (147 atoms): 477 s on 16 vCPUs (AMD EPYC).", "RPBE single point, with a search for lower electronic states, in the DFT code (147 atoms): 590 s on 16 vCPUs (AMD EPYC).", "r²SCAN relaxations of forms, paths and saddles in the DFT code, 5 runs (107 to 108 atoms): 195 to 610 s each on 8 vCPUs (AMD EPYC 9755)."]}